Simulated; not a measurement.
{"film": "Mo", "face": "Mo(321)", "precursor": "MoO2Br2", "co_reactants": ["Al(CH3)3"], "about": "A calculated cycle of thermal atomic layer deposition (ALD), in growth on one face of the film itself, so it says nothing of nucleation on another material. Its values are calculated, and use a measurement only where they say so. The precursor and the process may never have been tried, and volatility wasn't calculated. * marks an adsorbed species, (g) a gas and (s) a solid. Formulas show which atoms are joined, and no multiple bonds.", "caveat": "In rev-vdW-DF2's tests of this slab with Cl, CO and an adatom, a finer k-mesh than the energies' moved an energy of adsorption by up to 0.02 eV (0.9%), a wider cell (where the site was the same) by 0.010 eV (0.5%), and more held layers by 0.007 eV (0.4%), where the percentages are of those energies' mean size.", "series": ["Thermal ALD on Mo(321) with Al(CH3)3, in which the metal's precursor changes", "Thermal ALD on Mo(321) from MoO2Br2, in which the co-reactant changes", "Thermal ALD from MoO2Br2 and Al(CH3)3, in which the film or its face changes"], "conditions": "MoO2Br2 at 10 Pa for 2 s, then Al(CH3)3 at 100 Pa for 10 s, each followed by 5 s in vacuum. Single Al(CH3)3 units are in equilibrium with larger molecules, which are taken to land as such units with no barrier.", "method": {"slab": "The slab was cut from the crystal at rev-vdW-DF2's lattice (a = 3.149 Å), and is 8.2 Å thick, with its lowest 45% of atoms held. It has narrow (110) terraces, between close-packed steps.", "dft": "Plane-wave PAW DFT in our DFT code. Each adsorbed fragment and each step was calculated alone on a slab about 11 to 14 Å wide. Learned potentials proposed poses and paths, and rev-vdW-DF2 gave the structures and the adsorbates' harmonic vibrations. r²SCAN+rVV10, optB88-vdW and RPBE are single points on those. optB88-vdW is close kin to rev-vdW-DF2, so their agreement shows little. RPBE has no dispersion, and can leave a molecule unbound on those structures, which acts as a false barrier to its landing, so its kinetics means little for bulky precursors.", "network": "The steps were listed by rule: the loss of each ligand, the scissions of small fragments, chosen transfers of H and of ligands, and the ways to volatile products. A step outside that list may be faster. A metal complex or silane that any of our cycles doses is taken only in the pose in which it lands, even where a step makes it on the face. Some have a form that is lower by 0.2 to about 2 eV, so such a step can be far too slow. No step here joins C* to C2*, which can matter. The co-reactant by itself runs on all this cycle's steps, which depend on the precursor's ligands, so its own deposit, and whether growth counts as self-limited, can differ greatly between cycles on one face.", "rates": "Harmonic transition-state theory, on the adsorbates' own modes less a saddle's lowest, with those under 50 cm⁻¹ raised to that, and ideal gases with their full entropy. There's no tunnelling, and equivalent paths count once. Diffusion and a molecule's landing in its adsorbed state are assumed to have no barrier. An atom joins or leaves a solid, with no barrier, as a bare adatom. On a flat face a lone one usually lies well above the solid, so the last ligand may leave more easily at a real step or island. A metal atom can also do so with one of the face's O, as at a kink, and in a further run with one halogen. Either can give etching, which may or may not be real. Where DFT's layers of a compound film's own elements, or of Al or Zn, gather into islands, atoms also pass straight between those and the solids, which can speed etching as well as growth, though a step's values are a lone adatom's. Other atoms first have to leave theirs.", "simulation": "Our own mean-field rate equations, with 15 sites a nm² and nothing fitted to measurements, ran from the clean face for up to 100 cycles. Residues can go on building up for thousands, so even a growth that isn't marked as still changing may later fall, or stop. By-products never return, one with a metal, Si or B but no C or H leaves no faster than its vapour pressure in that functional allows (where it isn't also a reactant, and the calculated solids and 100 Pa of O2 can make it up; RPBE's is often many powers of ten above the others', and can give false etching), and the face keeps its structure. In a cycle, residues stay on top and block the face, and a solid that their chemical potentials favour is only noted. The precursor was also run by itself, on the steps that all its cycles on this face share, and once more with its metal's carbides, nitrides, oxides and phosphides free to grow and one atomic layer of the film within reach. Any carbon of its own can also become graphite, with no barrier, in a third such run, and in no other. In those three its own O, and its N except on a nitride, are crowded as its other fragments are. No other solid has a surface of its own, so the model can miss the growth of an oxide that ends a real window. The cycles ended sooner only where they repeated exactly, or were very slow to integrate. Any others are marked as still changing if their deposit varied by over 5% plus 0.005 atoms a nm² in the last 30, unless they swing. A swing's mean can depend on the time steps. Bare foreign adatoms that are under 1e-20 a site name no solid, unless the face also holds islands of them, or bare carbon chains.", "crowding": "A fragment's binding weakens as in DFT's layers of it, or of one with the same two or more atoms other than H, and steeply beyond the densest, which a small cell can make too sharp for a large ligand. Any other, and NH3, is raised by the layer's spreading pressure times its van der Waals footprint, and if it's volatile by at most its binding. Any attraction in DFT's layers is left out, unless single atoms gather into islands. A gas with a calculated vapour pressure counts as volatile above 1e-4 Pa, a sharp switch that can itself start or stop the growth. Only this cycle's own layers lend their curves, so another cycle on this face may crowd the same fragment differently. A molecule that may lie on top of the layer takes almost no room, so one that evaporates slowly can pile up past a layer. A metal complex's saddle is raised as its reactants are, and any other by the mean of its two sides. There are no hydrogen bonds between unlike species, so NH3 and H2O are hindered too much. In 5678 of our rev-vdW-DF2 calculations of a fragment or a saddle in a layer of another, made after this rule was chosen, the mean rise was 0.52 eV, and 0.80 eV by this rule, whose mean error was 0.50 eV (77% of the rises' mean size). 40% of those layers were of O, CO, Cl or F, and 75% on pure metals. A full layer can jam, since a step's products need their whole size in it, which can give a false lack of growth. Growth can be very sensitive to those sizes: making one residue 7% smaller cut one cycle's a hundredfold, and giving fragments that differ only in H their own sizes, in place of one, moved some onsets by over 200 K, in several functionals alike. The model also assumes that H crowds only H, that bare metal atoms crowd only each other, that a co-reactant's own O, N, halogen, Si, B, Al or Zn species crowd only each other (but for O beside a halide or oxide precursor), and that all the rest crowd each other. In DFT's layers those groups do crowd each other. The assumption stands in for a real layer's defects and for reactions on top of it, so the groups' amounts can add up to more than a real face holds. One further run has a single group."}, "checks_against_measurements": ["This model missed our pass mark against published processes (70% of each outcome right, and temperatures within 50 K, better than guessing their median and 75% in order). So did an earlier version, whose cases guided its changes. It ran at its own doses, on flat faces, and is fitted to no case, but wasn't built blind to any. Growth counted, self-limited or not, at any temperature that the paper tried, unless one foreign solid stayed favoured. The figures are rev-vdW-DF2's. Its new cases are too few for a pass. Of 6 processes that grew the metal, it grew it in 3, but all of those are just old cases with one more dose. In 6 that grew an oxide or a nitride, it grew no metal, but nothing else either. For 7 precursors, its temperatures of decomposition were a mean 219 K from the published ones (42% of the absolute temperature; +162 K with its sign), or 120 K (23%; +40 K) if their carbon can become graphite, against 85 K for guessing their median. Many of the published ones are only upper bounds, and one is disputed. On the old cases, which are no test of the changes, it grew the metal in 19 of the 24 that did (RPBE in 4, and rev-vdW-DF2 in 2 if every adsorbate crowds every other), and wrongly in 3 of the 11 that didn't. It was off by 78 K (16%; +58 K) in 18 lowest reported temperatures of growth, against 47 K for guessing, and by 267 K (50%; +255 K) in 8 of decomposition, or 126 K (24%; +37 K) with graphite, against 86 K. Temperatures outside 50 to 650 °C count as those ends, and without graphite 9 of the 15 precursors didn't decompose below 650 °C. Most of the processes that grew the metal burn the ligands of Ru, Rh or Ir, and none confirms the model's growth from a chloride, or of a silicide or an aluminide.", "Against the tabulated enthalpies of 26 whole reactions of 12 precursors (halides, carbonyls and RuO₄), for each molecule of precursor, the mean absolute error was 1.57 eV (47% of the mean size) in rev-vdW-DF2, 1.59 (47%) in r²SCAN+rVV10, 1.94 (57%) in optB88-vdW and 1.76 (52%) in RPBE. Every one was too far uphill in every method, so the methods' spread doesn't show this error. VASP repeated three of them in all but RPBE, and was a further 0.05 to 0.36 eV uphill (2% to 13% of the error). In rev-vdW-DF2, 93 differences between them of over 0.3 eV (5.1 on average) were 15% off, and 95% had the right sign. So rev-vdW-DF2 missed our pass mark (0.5 eV and 15%). For 3 that burn two precursors' ligands, the mean absolute error was 5.53 eV (8.9% of the mean size) in rev-vdW-DF2, 4.46 (7.1%) in r²SCAN+rVV10, 5.67 (9.1%) in optB88-vdW and 4.88 (7.8%) in RPBE. So rev-vdW-DF2 missed our pass mark (the same).", "Against 15 barriers of small molecules on Ru, Rh, Ir and NiAl, derived from measurements (three are those of functionals that match molecular beams, one of them RPBE), the mean absolute error was 0.41 eV (46% of the mean size) in rev-vdW-DF2, 0.50 (55%) in r²SCAN+rVV10, 0.35 (39%) in optB88-vdW and 0.16 (18%) in RPBE. On average rev-vdW-DF2 put the 7 from the gas 0.56 eV (77%) too low, the 5 splittings on the surface 0.29 eV (31%) too low and the 3 recombinations 0.28 eV (22%) too high. In rev-vdW-DF2, 29 differences between them of over 0.2 eV (0.87 on average) were 58% off, and 86% had the right sign. So rev-vdW-DF2 missed our pass mark (0.2 eV and 25%, with differences under 50% off and 85% right in sign). RPBE met it. Trends between faces are barely tested. No measured case had a halogen, a precursor or a large ligand, or was on Mo or a silicide.", "Against 9 binding energies of H, O and small molecules on Ru, Rh and Ir, derived from measurements, the mean absolute error was 0.33 eV (29% of the mean size) in rev-vdW-DF2, 0.49 (43%) in r²SCAN+rVV10, 0.33 (29%) in optB88-vdW and 0.29 (25%) in RPBE. In rev-vdW-DF2, all of them were too strong. RPBE's error is mostly that of NH₃ and two alkanes, which it binds too weakly or not at all. In rev-vdW-DF2, 7 differences between them of over 0.2 eV (0.61 on average) were 25% off, and 100% had the right sign. So rev-vdW-DF2 missed our pass mark (0.2 eV and 25%, with differences under 50% off and 85% right in sign). Trends between faces are barely tested. No measured case had a halogen, a precursor or a large ligand, or was on Mo or a compound."], "this_network": {"fragments": 70, "steps": {"with a saddle": 109, "with no saddle on their lowest proposed path": 13, "with an estimated top": 9, "dropped, since a fragment of theirs falls apart by itself": 4}, "layers": 13}, "how_steps_are_given": "Each functional's list is the reaction energy and the barrier (electronic, in eV), and log10 of the rate constant per second at 200, 300 and 400 °C. All are for the bare face, and count from reactants that lie apart, so crowding changes them. A rate is the constant times each reactant's coverage, and a landing's is for one site at its dose's pressure. The bonds and the prefactor are rev-vdW-DF2's, and the prefactor goes with the electronic barrier at 300 °C. The lists of fastest steps rank only scissions, chosen transfers and desorption, and not additions or most other reverse steps, which may be faster.", "cycle": {"simulation": "rev-vdW-DF2's at 275 °C", "outcome": "self-limited growth, with solid Al2O3 favoured", "its last cycle's balance for each Mo atom, to two figures, without traces but with side reactions, which an endless supply of gas can make huge": "0.79 Al(CH3)3(g) + MoO2Br2(g) → Mo(s) + 0.2 Al(CH3)2Br(g) + 0.58 AlBr3(g) + 2 CO(g) + 2.9 H2(g)", "doubt": "For its gases to leave at 275 °C, the model's crowding has to weaken their binding: AlBr3's by at least 3.5 eV. On a real face they may stay, or react in another way.", "route": "One closed route along that cycle's net flows, for one unit of Mo. Others run beside it, so its net reaction needn't be the balance.", "net": {"reaction": "2/3 Al(CH3)3(g) + MoO2Br2(g) → Mo(s) + 2/3 AlBr3(g) + 2 CO(g) + 3 H2(g)", "electronic energy, and free energy at 200, 300 and 400 °C with each gas at 1 bar, in eV": {"rev-vdW-DF2": [2.8, -0.06, -0.53, -1.01], "r²SCAN+rVV10": [3.07, 0.21, -0.26, -0.74], "optB88-vdW": [2.85, -0.01, -0.48, -0.96], "RPBE": [2.97, 0.11, -0.36, -0.84]}, "agreement": "The functionals agree on the sign at 300 °C, where they differ by up to 0.27 eV, or 66% of its mean size.", "by_other_methods": {"about": "Enthalpy at 298 K, partly from measurement. The gases and the solid's free atoms are in each method, in Gaussians, with rev-vdW-DF2's vibrations. The atoms condense by their elements' measured enthalpies of sublimation (CRC Handbook, 2000), and a compound forms from its elements in rev-vdW-DF2. It has no spin–orbit coupling, whose lowering of a heavy atom would put deposition further downhill. No rate or simulation uses it. Against the tabulated enthalpies of 12 reductions of gaseous halides and oxides by H₂, the mean absolute error was 0.46 eV (20% of the mean size) in ωB97M-V, 0.55 (23%) in ωB97M(2) and 0.35 (15%) in CCSD(T). So ωB97M-V missed our pass mark (0.5 eV and 15%). On the 26 reactions by which the slabs' methods were checked, the mean absolute error was 0.72 eV (21% of the mean size) in ωB97M-V, 0.85 (25%) in ωB97M(2) and 0.32 (9.4%) in CCSD(T). On the 3 that burn ligands, the mean absolute error was 1.68 eV (2.7% of the mean size) in ωB97M-V, 1.68 (2.7%) in ωB97M(2) and 0.32 (2.1%) in CCSD(T) (on the 1 that gave a value). No scored case had Rh or Ir.", "enthalpy_at_25_°C_eV": {"CCSD(T)": 0.51, "ωB97M-V": 0.13, "ωB97M(2)": 1.1}}}, "doses": [{"dose": "MoO2Br2", "sum": "MoO2Br2(g) + 2/3 Al* → Mo(s) + 2/3 AlBr3(g) + 2 O*", "steps": [{"step": "MoO2Br2(g) → MoO2Br2*", "rev-vdW-DF2": [-6.47, 0.0, 3.7, 3.6, 3.6], "r²SCAN+rVV10": [-7.16, 0.0, 3.7, 3.6, 3.6], "optB88-vdW": [-6.38, 0.0, 3.7, 3.6, 3.6], "RPBE": [-4.41, 0.0, 3.7, 3.6, 3.6]}, {"step": "MoO2Br2* → MoO2Br* + Br*, with no saddle by assumption", "note": "Many starts of MoO2Br2* fell apart as they relaxed on the learned potential PET-MAD, so the simulation lets it split and rejoin with no saddle, beside any path that has one. DFT didn't test that.", "reaction_energy_eV": {"rev-vdW-DF2": -0.6, "r²SCAN+rVV10": -0.59, "optB88-vdW": -0.62, "RPBE": -0.68}}, {"step": "MoO2Br* → MoO2* + Br*", "rev-vdW-DF2": [-0.84, 0.08, 11.6, 11.8, 11.9], "r²SCAN+rVV10": [-0.95, 0.01, 12.3, 12.4, 12.4], "optB88-vdW": [-0.84, 0.11, 11.3, 11.5, 11.7], "RPBE": [-1.03, 0.1, 11.5, 11.6, 11.8], "bonds_at_the_saddle": "Mo–Br 3.00 Å", "log10_prefactor": 12.5}, {"step": "MoO2* → MoO* + O*", "rev-vdW-DF2": [0.12, 0.96, 3.1, 4.9, 6.2], "r²SCAN+rVV10": [0.07, 0.96, 3.2, 4.9, 6.2], "optB88-vdW": [0.12, 0.91, 3.6, 5.3, 6.5], "RPBE": [0.03, 0.9, 3.7, 5.4, 6.6], "bonds_at_the_saddle": "Mo–O 2.34 Å", "log10_prefactor": 13.3}, {"step": "MoO* → Mo(s) + O*, as at a kink, with no saddle by assumption", "reaction_energy_eV": {"rev-vdW-DF2": -0.34, "r²SCAN+rVV10": -0.37, "optB88-vdW": -0.3, "RPBE": -0.28}}, {"step": "Al* + Br* → AlBr*", "times": "2/3", "rev-vdW-DF2": [0.43, 0.49, 7.1, 8.0, 8.7], "r²SCAN+rVV10": [0.44, 0.55, 6.5, 7.5, 8.2], "optB88-vdW": [0.45, 0.5, 6.9, 7.9, 8.5], "RPBE": [0.45, 0.53, 6.7, 7.7, 8.4], "bonds_at_the_saddle": "Al–Br 3.20 Å", "log10_prefactor": 12.3}, {"step": "AlBr* + 2 Br* → AlBr3(g)", "times": "2/3", "note": "No minimum was found for AlBr3*, whose pieces stand for it.", "rev-vdW-DF2": [5.54, 5.54, -41.3, -31.2, -24.1], "r²SCAN+rVV10": [6.08, 6.08, -47.0, -35.9, -28.1], "optB88-vdW": [5.43, 5.43, -40.1, -30.2, -23.3], "RPBE": [4.34, 4.34, -28.5, -20.6, -15.1], "log10_prefactor": 17.5}]}, {"dose": "Al(CH3)3", "sum": "2/3 Al(CH3)3(g) + 2 O* → 2/3 Al* + 2 CO(g) + 3 H2(g)", "steps": [{"step": "Al(CH3)3(g) → Al(CH3)3*", "times": "2/3", "rev-vdW-DF2": [-2.46, 0.0, 5.0, 4.9, 4.9], "r²SCAN+rVV10": [-2.84, 0.0, 5.0, 4.9, 4.9], "optB88-vdW": [-2.37, 0.0, 5.0, 4.9, 4.9], "RPBE": [-1.29, 0.0, 5.0, 4.9, 4.9]}, {"step": "Al(CH3)3* → Al(CH3)2* + CH3*", "times": "2/3", "note": "Its lowest proposed path had no saddle. Any further barrier is the height of a pose on that path over the lowest one.", "rev-vdW-DF2": [-0.74, 0.01, 12.8, 12.8, 12.9], "r²SCAN+rVV10": [-0.79, 0.0, 13.0, 13.1, 13.1], "optB88-vdW": [-0.7, 0.04, 12.4, 12.6, 12.6], "RPBE": [-0.83, 0.11, 11.7, 12.0, 12.1], "log10_prefactor": 12.9}, {"step": "Al(CH3)2* → Al(CH3)* + CH3*", "times": "2/3", "rev-vdW-DF2": [-0.67, 0.05, 12.5, 12.6, 12.7], "r²SCAN+rVV10": [-0.79, 0.06, 12.4, 12.5, 12.6], "optB88-vdW": [-0.62, 0.03, 12.7, 12.7, 12.8], "RPBE": [-0.58, 0.0, 13.0, 13.1, 13.1], "bonds_at_the_saddle": "Al–C 2.77 Å", "log10_prefactor": 13.1}, {"step": "Al(CH3)* → Al* + CH3*", "times": "2/3", "rev-vdW-DF2": [-0.48, 0.11, 11.6, 11.8, 11.9], "r²SCAN+rVV10": [-0.5, 0.14, 11.3, 11.5, 11.7], "optB88-vdW": [-0.46, 0.16, 11.1, 11.4, 11.6], "RPBE": [-0.43, 0.2, 10.7, 11.0, 11.2], "bonds_at_the_saddle": "Al–C 2.61 Å", "log10_prefactor": 12.8}, {"step": "CH3* → CH2* + H*", "times": "2", "rev-vdW-DF2": [-0.08, 0.7, 6.5, 7.5, 8.3], "r²SCAN+rVV10": [-0.16, 0.75, 6.0, 7.1, 8.0], "optB88-vdW": [-0.02, 0.82, 5.3, 6.5, 7.5], "RPBE": [0.04, 0.94, 4.0, 5.5, 6.5], "bonds_at_the_saddle": "C–H 1.53 Å", "log10_prefactor": 13.7}, {"step": "CH2* → CH* + H*", "times": "2", "rev-vdW-DF2": [-0.69, 0.33, 10.3, 10.7, 11.1], "r²SCAN+rVV10": [-0.7, 0.4, 9.5, 10.1, 10.5], "optB88-vdW": [-0.67, 0.41, 9.4, 10.0, 10.4], "RPBE": [-0.59, 0.48, 8.7, 9.4, 9.9], "bonds_at_the_saddle": "C–H 1.46 Å", "log10_prefactor": 13.6}, {"step": "CH* → C* + H*", "times": "2", "rev-vdW-DF2": [-0.18, 0.76, 6.0, 7.2, 8.1], "r²SCAN+rVV10": [-0.26, 0.78, 5.8, 7.1, 8.0], "optB88-vdW": [-0.19, 0.8, 5.6, 6.9, 7.9], "RPBE": [-0.2, 0.76, 6.0, 7.2, 8.1], "bonds_at_the_saddle": "C–H 1.55 Å", "log10_prefactor": 13.9}, {"step": "C* + O* → CO*", "times": "2", "rev-vdW-DF2": [1.35, 1.9, -6.9, -3.4, -0.9], "r²SCAN+rVV10": [1.5, 2.06, -8.6, -4.8, -2.1], "optB88-vdW": [1.36, 1.9, -6.9, -3.4, -0.9], "RPBE": [1.21, 1.83, -6.2, -2.8, -0.4], "bonds_at_the_saddle": "C–O 1.81 Å", "log10_prefactor": 13.3}, {"step": "CO* → CO(g)", "times": "2", "rev-vdW-DF2": [2.23, 2.23, -7.3, -3.2, -0.4], "r²SCAN+rVV10": [2.42, 2.42, -9.3, -4.9, -1.8], "optB88-vdW": [2.12, 2.12, -6.1, -2.3, 0.4], "RPBE": [1.59, 1.59, -0.5, 2.4, 4.4], "log10_prefactor": 16.4}, {"step": "2 H* → H2*", "times": "3", "rev-vdW-DF2": [1.09, 1.13, 1.6, 3.8, 5.3], "r²SCAN+rVV10": [1.22, 1.23, 0.1, 2.6, 4.3], "optB88-vdW": [1.1, 1.15, 1.4, 3.6, 5.1], "RPBE": [1.1, 1.13, 1.5, 3.7, 5.2], "bonds_at_the_saddle": "H–H 1.11 Å", "log10_prefactor": 13.7}, {"step": "H2* → H2(g)", "times": "3", "rev-vdW-DF2": [0.44, 0.44, 10.3, 11.0, 11.5], "r²SCAN+rVV10": [0.57, 0.57, 8.9, 9.9, 10.5], "optB88-vdW": [0.41, 0.41, 10.6, 11.3, 11.8], "RPBE": [0.27, 0.27, 12.1, 12.5, 12.8], "log10_prefactor": 14.9}]}]}, "competing_reactions": {"fastest_steps_of_each_reactant_and_ligand": {"MoO2Br2*": [{"step": "MoO2Br2* → MoO2Br* + Br*, with no saddle by assumption", "values": "as above"}, {"step": "MoO2Br2* → MoO2Br* + Br*", "note": "Its top isn't a converged saddle, but is held where a learned potential's was.", "rev-vdW-DF2": [-0.6, 0.14, 11.1, 11.3, 11.5], "r²SCAN+rVV10": [-0.59, 0.14, 11.1, 11.3, 11.5], "optB88-vdW": [-0.62, 0.13, 11.1, 11.4, 11.6], "RPBE": [-0.68, 0.18, 10.7, 11.0, 11.2], "log10_prefactor": 12.5}, {"step": "MoO2Br2* → MoOBr2* + O*", "note": "In DFT further bonds parted beyond its top.", "rev-vdW-DF2": [-0.25, 0.21, 10.7, 11.1, 11.4], "r²SCAN+rVV10": [-0.3, 0.19, 11.0, 11.3, 11.6], "optB88-vdW": [-0.26, 0.22, 10.6, 11.0, 11.3], "RPBE": [-0.27, 0.22, 10.6, 11.0, 11.3], "bonds_at_the_saddle": "Mo–O 2.43 Å", "log10_prefactor": 13.0}, {"step": "MoO2Br2* → MoO2Br2(g)", "rev-vdW-DF2": [6.47, 6.47, -50.0, -38.1, -29.8], "r²SCAN+rVV10": [7.16, 7.16, -57.3, -44.2, -35.0], "optB88-vdW": [6.38, 6.38, -49.1, -37.4, -29.2], "RPBE": [4.41, 4.41, -28.1, -20.1, -14.4], "log10_prefactor": 18.7}], "Al(CH3)3*": [{"step": "Al(CH3)3* → Al(CH3)2* + CH3*", "values": "as above"}, {"step": "Al(CH3)3* → Al(CH3)3(g)", "rev-vdW-DF2": [2.46, 2.46, -7.7, -3.2, -0.1], "r²SCAN+rVV10": [2.84, 2.84, -11.7, -6.5, -2.9], "optB88-vdW": [2.37, 2.37, -6.7, -2.4, 0.6], "RPBE": [1.29, 1.29, 4.8, 7.1, 8.7], "log10_prefactor": 18.4}], "CH3*": [{"step": "CH3* → CH2* + H*", "values": "as above"}, {"step": "CH3* + O* → CH2* + OH*", "rev-vdW-DF2": [0.7, 1.42, -1.2, 1.2, 3.0], "r²SCAN+rVV10": [0.69, 1.5, -2.1, 0.5, 2.3], "optB88-vdW": [0.76, 1.46, -1.7, 0.9, 2.6], "RPBE": [0.71, 1.33, -0.3, 2.0, 3.6], "bonds_at_the_saddle": "C–H 1.62 Å, H–O 1.19 Å", "log10_prefactor": 13.7}, {"step": "CH3* → CH3(g)", "rev-vdW-DF2": [2.82, 2.82, -12.9, -7.9, -4.4], "r²SCAN+rVV10": [2.82, 2.82, -13.0, -8.0, -4.4], "optB88-vdW": [2.76, 2.76, -12.3, -7.4, -3.9], "RPBE": [2.34, 2.34, -7.9, -3.7, -0.8], "log10_prefactor": 16.9}]}, "the_precursor_alone": {"about": "One dose and purge of the precursor on the clean face at 400 °C, in rev-vdW-DF2's simulation.", "gases_given_off_less_taken_up_per_nm2": {"MoO2Br2(g)": -11, "MoOBr3(g)": 6.1, "MoBr4(g)": 0.78}, "left_on_each_nm2": {"O*": 15}, "doubt": "For its gases to leave at 400 °C, the model's crowding has to weaken their binding: MoOBr3's by at least 4.1 eV and MoBr4's by at least 4.0 eV. On a real face they may stay, or react in another way.", "one_of_its_routes": "MoO2Br2(g) → 1/3 Mo(s) + 2/3 MoOBr3(g) + 4/3 O*", "steps": [{"step": "MoO2Br2(g) → MoO2Br2*", "values": "as above"}, {"step": "MoO2Br2* → MoOBr2* + O*", "times": "2/3", "values": "as above"}, {"step": "MoO2Br2* → MoO2Br* + Br*, with no saddle by assumption", "times": "1/3", "values": "as above"}, {"step": "MoO2Br* → MoO2* + Br*", "times": "1/3", "values": "as above"}, {"step": "MoOBr2* + Br* → MoOBr3*", "times": "2/3", "note": "Its lowest proposed path had no saddle. Any further barrier is the height of a pose on that path over the lowest one.", "rev-vdW-DF2": [0.57, 0.57, 6.9, 8.1, 8.9], "r²SCAN+rVV10": [0.61, 0.61, 6.4, 7.7, 8.6], "optB88-vdW": [0.6, 0.6, 6.6, 7.8, 8.7], "RPBE": [0.71, 0.71, 5.4, 6.8, 7.8], "log10_prefactor": 13.1}, {"step": "MoOBr3* → MoOBr3(g)", "times": "2/3", "rev-vdW-DF2": [6.83, 6.83, -52.8, -40.3, -31.5], "r²SCAN+rVV10": [7.38, 7.38, -58.7, -45.2, -35.7], "optB88-vdW": [6.71, 6.71, -51.6, -39.3, -30.7], "RPBE": [4.7, 4.7, -30.2, -21.6, -15.6], "log10_prefactor": 19.7}, {"step": "MoO2* → MoO* + O*", "times": "1/3", "values": "as above"}, {"step": "MoO* → Mo(s) + O*, as at a kink, with no saddle by assumption", "times": "1/3", "values": "as above"}]}, "by_thermodynamics": {"about": "Each reactant's most favourable overall reaction by itself or with the film, whatever its rate, among the calculated solids and this network's gases, by rev-vdW-DF2's free energy at 300 °C.", "MoO2Br2": {"reaction": "Mo(s) + MoO2Br2(g) → MoBr2(s) + MoO2(s)", "electronic energy, and free energy at 200, 300 and 400 °C with each gas at 1 bar, in eV": {"rev-vdW-DF2": [-2.51, -1.32, -1.08, -0.85], "r²SCAN+rVV10": [-2.97, -1.77, -1.53, -1.3], "optB88-vdW": [-2.78, -1.59, -1.35, -1.12], "RPBE": [-0.66, 0.54, 0.78, 1.01]}, "agreement": "The functionals disagree on the sign at 300 °C, where they differ by up to 2.31 eV, or 195% of its mean size."}, "Al(CH3)3": {"reaction": "9 Mo(s) + Al(CH3)3(g) → Mo3Al(s) + 3 Mo2C(s) + 9/2 H2(g)", "electronic energy, and free energy at 200, 300 and 400 °C with each gas at 1 bar, in eV": {"rev-vdW-DF2": [-1.52, -3.78, -4.08, -4.39], "r²SCAN+rVV10": [-1.05, -3.31, -3.6, -3.91], "optB88-vdW": [-1.21, -3.47, -3.77, -4.08], "RPBE": [-0.38, -2.64, -2.94, -3.25]}, "agreement": "The functionals agree on the sign at 300 °C, where they differ by up to 1.14 eV, or 32% of its mean size."}}, "decomposition_in_the_gas": {"method": "Single points in Gaussian bases in our DFT code, on PBE0-D3(BJ) structures, for the single steps that a search with the learned potential OrbMol-v2 found likeliest. Saddles have transition-state theory's rates, and bonds that break without one a ceiling, from rejoining at every collision. The rates are for 10 Pa of the vapour in 100 Pa of N2, and are forward ones alone, so less is lost where the products rejoin. Surfaces, chains and routes of several steps aren't counted, and can be far faster. Against 5 measured rates of silanes' and aluminium alkyls' eliminations at high pressure, the rates were off by a mean factor of 18.1 in ωB97M-V, 19.8 in PBE0-D3(BJ) and 86.0 in r²SCAN-D4. As free-energy barriers, in ωB97M-V, 8 differences between them of over 0.2 eV (0.68 on average) were 29% off, and 100% had the right sign. So ωB97M-V missed our pass mark (tenfold, with differences under 50% off and 85% right in sign). No transition metal's rate was checked, nor the slowing at low pressure. These rates aren't in the simulation.", "MoO2Br2": {"fastest_at_400_°C": "MoO2Br2 → MoO2Br + Br", "log10 of a ceiling on the calculated channels' forward rate per second at 200, 300 and 400 °C": {"ωB97M-V": [-20.3, -14.4, -10.3], "PBE0-D3(BJ)": [-22.4, -16.1, -11.7], "r²SCAN-D4": [-24.1, -17.5, -12.9], "ωB97M(2)": [-22.9, -16.5, -12.0], "CCSD(T)": [-22.0, -15.8, -11.5]}}, "Al(CH3)3": {"fastest_at_400_°C": "Al(CH3)3 → Al(CH3)2 + CH3", "log10 of a ceiling on the calculated channels' forward rate per second at 200, 300 and 400 °C": {"ωB97M-V": [-21.6, -14.8, -9.9], "PBE0-D3(BJ)": [-18.9, -12.6, -8.1], "r²SCAN-D4": [-17.6, -11.4, -7.1], "ωB97M(2)": [-21.1, -14.3, -9.6], "CCSD(T)": [-20.3, -13.7, -9.0]}}}}, "simulated_growth": {"about": "Simulated every 25 °C. Growth is the metal's atoms a nm² in the last cycle, and counts from 0.15. It's unlimited, as in chemical vapour deposition, if it's over 30 or if a dose of the precursor by itself still deposits over a quarter as much after 200 to 1,900 s of it, on the shared steps, which lack any traps or routes that this cycle's add. That deposit may then still be changing, by tenfold or more. What one reactant deposits otherwise is named at about that share, and etching is a net loss of the metal. Such rates assume an endless supply of gas. Self-limited growth needn't be saturated, since the cycle may clear the residues that stop a reactant by itself. A window is where growth is self-limited, the metal's share of the deposit is within 9 at.% of the film's, the precursor doesn't go on depositing with its residues, and no foreign solid is named. One is named only if it's favoured at the end of every dose (in unlimited growth, of the precursor's), among the elements and the incomplete set of compounds, nearly all binary, that were calculated. The face also has to hold over one atom a nm² of each of its foreign elements, even if only in whole ligands, so a solid may be favoured within a window too. Of several, the one that gains most for each of its atoms is named, though another may be more stable. Where the cycles swing, and no solid passes that test in all of them, one that passes it in over half of them is named. All four functionals put every checked deposition from a halide, a carbonyl or RuO4 too far uphill, by about half of its enthalpy's mean size, so a lack of growth, or etching, may be false even where they agree.", "doubt": "In the model all sites are alike, and each fragment and top has the best place that was found, so on this face every site can act as the step's edge, and the terraces have no paths of their own. In rev-vdW-DF2 at 75 to 100 °C the cycles leave over 1.5 units of adsorbed oxide on each nm². It's crowded by its footprint, a rough rule on which the growth can depend strongly. Near or below the simulated amounts of C* and O*, DFT's layers rebuild the face or react, so their saturation is unsure, and a real face may go on reacting.", "rev-vdW-DF2": {"outcomes": {"50 to 225 °C": "no growth of Mo, with solid C favoured", "250 °C": "self-limited growth, with solid C favoured", "275 °C": "self-limited growth, with solid Al2O3 favoured", "300 to 475 °C": "no growth of Mo, with solid Al2O3 favoured", "500 to 625 °C": "no growth of Mo, with solid Al2O3 favoured; the co-reactant by itself, from the clean face, goes on depositing its own metal", "650 °C": "etching, with solid Al2O3 favoured; the co-reactant by itself, from the clean face, goes on depositing its own metal"}, "°C": [100, 150, 200, 250, 300, 350, 400], "Mo in a cycle": [0.0069, 0, 0, 0.15, 0, 0, 0], "Mo from the precursor alone": [0, 0, 0.011, 0.018, 0, 0, 0], "still_changing_in_the_last_cycle": "250 to 275 °C", "earlier_cycles_that_did_grow_where_the_last_doesn't,_if_ten_or_more": {"300 °C": 36}, "at_225_°C_where_the_cycles_give_no_growth": {"left_on_each_nm2": {"C2*": 6.3, "AlO*": 5.5, "Al*": 5.4, "C*": 1.8}, "most_limiting_step": "CCO* → CO* + C*, in the dose and purge of Al(CH3)3. Its barrier on the bare face is 0.85 eV. Made ten times faster both ways, it raises the growth a few cycles later from 0.015 to 0.024, the most of 13 tried that pile up no residue. Over the last 20 of 200 more cycles the mean growth is 0.072 with that haste, and 0.025 without."}}, "r²SCAN+rVV10": {"outcomes": {"50 to 250 °C": "no growth of Mo, with solid C favoured", "275 to 450 °C": "no growth of Mo, with solid Al2O3 favoured", "475 to 650 °C": "no growth of Mo, with solid Al2O3 favoured; the co-reactant by itself, from the clean face, goes on depositing its own metal"}, "°C": [100, 150, 200, 250, 300, 350, 400], "Mo in a cycle": [0, 0, 0.015, 0.039, 0, 0, 0], "Mo from the precursor alone": [0, 0, 0.01, 0.029, 0.0095, 0, 0], "still_changing_in_the_last_cycle": "225 to 275 °C", "earlier_cycles_that_did_grow_where_the_last_doesn't,_if_ten_or_more": {"275 °C": 35, "300 °C": 29, "325 °C": 16}, "at_400_°C_where_the_cycles_give_no_growth": {"left_on_each_nm2": {"O*": 17, "AlO*": 5.5, "Al*": 3.3}, "most_limiting_step": "The face is still slowly filling with O, of which the doses remove less than they bring."}}, "optB88-vdW": {"outcomes": {"50 to 200 °C": "no growth of Mo, with solid C favoured", "225 to 250 °C": "self-limited growth, with solid C favoured", "275 to 450 °C": "no growth of Mo, with solid Al2O3 favoured", "475 to 600 °C": "no growth of Mo, with solid Al2O3 favoured; the co-reactant by itself, from the clean face, goes on depositing its own metal", "625 to 650 °C": "etching, with solid Al2O3 favoured; the co-reactant by itself, from the clean face, goes on depositing its own metal"}, "°C": [100, 150, 200, 250, 300, 350, 400], "Mo in a cycle": [0, 0, 0.051, 0.52, 0, 0, 0], "Mo from the precursor alone": [0, 0, 0.011, 0.023, 0, 0, 0], "still_changing_in_the_last_cycle": "275 °C", "earlier_cycles_that_did_grow_where_the_last_doesn't,_if_ten_or_more": {"275 °C": 92, "300 °C": 13}, "at_200_°C_where_the_cycles_give_no_growth": {"left_on_each_nm2": {"O*": 6.6, "AlO*": 5.5, "C*": 3.3, "C2*": 1.4}, "most_limiting_step": "None was confirmed. Making CCO* → CO* + C* ten times faster both ways raises the growth a few cycles later from 0.051 to 0.082, the most of 3 tried that pile up no residue, but that gain fades. Over the last 20 of 200 more cycles the mean growth is 0.056 with that haste, and 0.046 without. No other step was followed so long."}}, "RPBE": {"outcomes": {"50 to 200 °C": "no growth of Mo, with solid C favoured", "225 to 350 °C": "no growth of Mo, with solid Al2O3 favoured", "375 to 450 °C": "no growth of Mo, with solid Al2O3 favoured; the co-reactant by itself, from the clean face, goes on depositing its own metal", "475 to 575 °C": "etching, with solid Al2O3 favoured; the co-reactant by itself, from the clean face, goes on depositing its own metal", "600 °C": "growth, with solid Al2O3 favoured; the co-reactant by itself, from the clean face, goes on depositing its own metal", "625 °C": "growth, off the film's composition; the co-reactant by itself, from the clean face, goes on depositing its own metal", "650 °C": "etching; the co-reactant by itself, from the clean face, goes on depositing its own metal"}, "°C": [100, 150, 200, 250, 300, 350, 400], "Mo in a cycle": [0, 0, 0, 0, 0, 0, -0.025], "Mo from the precursor alone": [-0.0067, 0, 0, 0, 0, 0, -0.025], "atoms from Al(CH3)3 alone, in one dose after a long exposure of the clean face": [0, 0, 0, 0, 0.021, 0.092, 0.3], "where_the_layer_swings_from_cycle_to_cycle_so_that_the_last_ones'_mean_is_given": "600 °C", "at_400_°C_where_the_cycles_give_no_growth": {"left_on_each_nm2": {"AlO*": 5.5, "MoO3*": 3.4, "Al*": 3.2, "O*": 2.4}}}, "rev-vdW-DF2, if every adsorbate crowds every other": {"50 °C": "no growth of Mo, with solid MoBr2 favoured", "75 to 625 °C": "no growth of Mo, with solid MoO2 favoured", "650 °C": "etching, with solid MoO2 favoured"}, "rev-vdW-DF2, if a metal atom can join or leave the film with one halogen, as at a kink": {"50 to 225 °C": "no growth of Mo, with solid C favoured", "250 °C": "self-limited growth, with solid C favoured", "275 °C": "self-limited growth, with solid Al2O3 favoured", "300 to 475 °C": "no growth of Mo, with solid Al2O3 favoured", "500 to 625 °C": "no growth of Mo, with solid Al2O3 favoured; the co-reactant by itself, from the clean face, goes on depositing its own metal", "650 °C": "etching, with solid Al2O3 favoured; the co-reactant by itself, from the clean face, goes on depositing its own metal"}}, "one_simulated_cycle": {"about": "Cycle 100 of rev-vdW-DF2's simulation at 275 °C, on each nm². Only the largest amounts are given.", "doses": [{"dose": "MoO2Br2", "gases_given_off_less_taken_up": {"CO(g)": 1.3, "MoO2Br2(g)": -1.2, "AlBr3(g)": 0.65, "MoOBr3(g)": 0.042, "H2(g)": 0.018}, "left_after_its_purge": {"O*": 8.9, "AlO*": 5.5, "Al*": 4.8, "C*": 2.3, "C2*": 0.43, "Br*": 0.24}}, {"dose": "Al(CH3)3", "gases_given_off_less_taken_up": {"H2(g)": 3.2, "CO(g)": 0.95, "Al(CH3)3(g)": -0.88, "Al(CH3)2Br(g)": 0.23, "CH3(g)": 0.034, "Al(CH3)Br2(g)": 0.0062}, "left_after_its_purge": {"O*": 8.0, "AlO*": 5.5, "Al*": 5.5, "C*": 3.2, "C2*": 0.56, "H*": 0.079}}], "atoms_still_piling_up_in_each_cycle": {"O": 0.066}}, "simulated_window_up_to_400_°C": {"rev-vdW-DF2": "none", "r²SCAN+rVV10": "none", "optB88-vdW": "none", "RPBE": "none", "agreement": "No functional has one.", "rev-vdW-DF2, if every adsorbate crowds every other": "none", "rev-vdW-DF2, if a metal atom can join or leave the film with one halogen, as at a kink": "none", "self-limited growth, without the window's other conditions": {"rev-vdW-DF2": "250 to 275 °C", "r²SCAN+rVV10": "none", "optB88-vdW": "225 to 250 °C", "RPBE": "none"}}}